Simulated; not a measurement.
{"formula": "PbTi2O6", "space_group": "C2/m", "property": "point defect", "of": {"defect": "interstitial H"}, "method": {"name": "DD-RSH-CAM supercell at one k-point, with the atoms held where r²SCAN left them after a search in PBEsol, and corrected for its size", "program": "VASP 6.6.1, with our DFT code for the band gap and the permittivities, and pydefect 0.10.1 for the correction", "known_error": "Hydrogen's levels were 0.13 eV from measured ones on average in eight semiconductors."}, "notes": ["Charges from +1 to −1 were calculated, in a supercell of 72 atoms whose images lie 9.8 Å apart. There, at one mean-value k-point, away from Γ, VASP relaxed ten defect structures with PBEsol, and then, with r²SCAN, the best at each charge that the defect held. A relaxation stops, often at its first step in the second functional, once it is predicted to gain under 4 meV more in the first or 8 meV in the second, and that gain is counted. One that runs out of steps may have up to 50 meV left. The size correction (after Kumagai and Oba) uses a static permittivity of 19 to 50 by axis.", "Only its likeliest places were calculated, so a lower one may have been missed. Only the nearest neighbours are listed, so longer bonds may be left out.", "A shallow level's depth isn't the hybrid's own, since the model takes its mass and permittivity from the study in r²SCAN.", "The remaining notes are on the crystal's structure and ground state.", "The gap in r²SCAN is typically 20 to 30% too narrow, by our tests."], "caution": "Some of these results are doubtful; see the notes after them.", "structure": {"cell": {"a": 9.827, "b": 3.657, "c": 6.711, "beta": 115.84}, "sites": [["Pb", "2a", 0, 0, 0], ["Ti", "4i", 0.177, 0, 0.6155], ["O", "4i", 0.0156, 0, 0.6932], ["O", "4i", 0.2899, 0, 0.4145], ["O", "4i", 0.3484, 0, 0.8946]], "relaxed_in": "r²SCAN", "starting_structure": "a calculated one, made by putting other elements into a structure from the Materials Project or the Crystallography Open Database and relaxing it with the learned potential PET-OMat"}, "values": {"host_band_gap_eV": 2.83, "stable_charges": [1, 0], "transition_levels": [{"charges": "+1/0", "above_valence_band_eV": 2.83, "below_conduction_band_eV": 0.0, "kind": "shallow donor"}]}, "ground_state": {"method": "r²SCAN", "program": "our DFT code", "energy_above_hull_meV_per_atom": 17, "magnetic_order": "none"}, "notes_on_the_results": {"notes": ["VASP then ran DD-RSH-CAM on two of the defect's structures and on the perfect cell, with the atoms held. Those are the states that were stable in r²SCAN or might become so, and the hybrid hasn't tested any other charge. The valence-band top is the perfect cell's highest level, moved by r²SCAN's step from its k-point to the true top, and the gap of 2.8 eV is DD-RSH-CAM's by our DFT code. These values leave out spin–orbit coupling, which widens the ground state's gap by 0.02 eV. DD-RSH-CAM's share of exact exchange falls from 100% at short range to 15% at long range, which is the inverse of the crystal's electronic permittivity, and is half way between at 0.3 Å. Where a band edge is made of d levels whose shell isn't full, DD-RSH-CAM's gap can be far too wide: by 1 to 3 eV in the monoxides from MnO to NiO (Liu et al., 2020, J. Phys.: Condens. Matter 32, 015502). In our tests it is 0.7 eV too wide in TiO₂, whose shell is empty, and in LiCoO₂, whose cobalt has no moment, it is 6.5 eV where HSE06 gives 4.2.", "As the Fermi level rises through the gap, the defect's charge goes from +1 to 0. (+1/0) is shallow: no deeper state of its electron was found, and a hydrogen-like model with a calculated band mass of 0.67 free-electron masses binds it by under 0.01 eV. No negative state was found to be stable in the gap.", "Counting from the valence-band top, the study from r²SCAN's energies, in HSE06's gap of 2.2 eV, has (+1/0) shallow, under 0.01 eV from the conduction-band bottom by a hydrogen-like model.", "At a charge of +1, it has 1 O at 0.97 Å.", "In DD-RSH-CAM some of the charge is in a band at a charge of 0, so that state is left out.", "These further numbers aren't settled. A state at a charge of 0 isn't counted, since some of the charge is in a band. If it is counted, then by DD-RSH-CAM's own states, at +1 and 0, (+1/0) lies 0.07 eV below the conduction-band bottom. The energy of so spread an electron depends on the cell. At its one k-point, the perfect crystal's lowest empty level lies 0.25 eV above the conduction-band bottom, and the electron gains up to 0.29 eV by exchange with itself."]}, "run_times": {"this_property": ["Our DFT code, r²SCAN DFPT permittivity and Born charges with their ground state (9 atoms, 144 k-points, further k-points of its own for the field's response): 41 s on 4 vCPUs (Intel Xeon 6975P-C).", "Our DFT code, RPA@r²SCAN dielectric matrix at one q-point with its ground state (9 atoms, 9 k-points, 974 empty bands, 150 eV screening cutoff): 7 s on 16 vCPUs (AMD EPYC).", "Our DFT code, DD-RSH-CAM single point (9 atoms, 144 k-points): 35 s on 16 vCPUs (AMD EPYC).", "Our DFT code, DD-RSH-CAM's screened stand-in single point with band energies (9 atoms, 144 k-points, bands at 1 k-point): 44 s on 16 vCPUs (AMD EPYC).", "Our DFT code, r²SCAN single point (9 atoms, 100 k-points): 9 s on 4 vCPUs (Intel Xeon Platinum 8488C).", "Our DFT code, HSE06 single point with band energies (9 atoms, 144 k-points, bands at 1 k-point): 53 s on 16 vCPUs (AMD EPYC).", "Our DFT code, r²SCAN single point with band energies (9 atoms, 225 k-points, bands at 4 k-points): 12 s on 4 vCPUs (AMD EPYC).", "Our DFT code, r²SCAN DFPT Γ-point phonons, permittivity and Born charges with their ground state (9 atoms, 144 k-points, further k-points of its own for the field's response): 31 s on 16 vCPUs (AMD EPYC).", "pydefect, finite-size charge corrections, 11 runs: 2 to 5 s each on 4 vCPUs, summing to 27 s.", "Its runs, timed or not, include those on the perfect crystal, and the semilocal search for the defect's structures."]}}